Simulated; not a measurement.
{"formula": "GdCl3", "space_group": "Cmcm", "property": "magnetic ordering temperature, exchange couplings and magnons", "method": {"name": "r²SCAN+rVV10 fit to collinear orders' energies, with a classical Monte Carlo", "program": "The DFT code and UppASD 6.0.2", "known_error": "Our tests had too few crystals with such spins to give its error."}, "notes": ["These values belong to the calculated collinear order, which may well not be the real one, and another order would have others.", "The couplings are from the energies of collinear orders, with the relaxed crystal held. 15 runs were made, in cells of up to 32 atoms. The k-meshes have 12 to 48 points.", "The model leaves out anisotropy, which can hold a collinear order against a small gain.", "The Curie–Weiss temperature is much rougher than an ordering temperature, and can have the wrong sign where couplings compete.", "A coupling's neighbours are the number of such pairs that an atom of its first site has, on average.", "With the same couplings, quantum spins S would have mean-field and Curie–Weiss temperatures (S + 1)/S times as large as these classical ones.", "The model leaves out the spins' dipolar energy, which matters where they order at a few kelvin.", "The remaining notes are on the crystal's structure and ground state.", "The gap of a halide in r²SCAN+rVV10 is typically 25 to 35% too narrow, by our tests.", "r²SCAN+rVV10 can choose the wrong magnetic order, or give one to a crystal that really has none."], "caution": "Some of these results are doubtful; see the notes after them.", "structure": {"cell": {"a": 3.865, "b": 11.682, "c": 8.512}, "sites": [["Gd", "4c", 0, 0.2434, 0.25], ["Cl", "4c", 0, 0.5829, 0.25], ["Cl", "8f", 0, 0.1465, 0.5655]], "relaxed_in": "r²SCAN+rVV10", "starting_structure": "a calculated one from the Open Quantum Materials Database"}, "values": {"curie_temperature_K": null, "mean_field_temperature_K": null, "curie_weiss_temperature_K": 0.92, "model_keeps_the_order": false, "magnon_bandwidth_meV": null, "mean_spins_with_what_they_induce_μB": {"Gd": 7.0}, "chief_couplings": [{"pair": "Gd–Gd", "distance_Å": 3.87, "neighbours": 2, "J_meV": -0.32}, {"pair": "Gd–Gd", "distance_Å": 4.68, "neighbours": 4, "J_meV": 0.22}]}, "measured": ["Measured on GdCl3 (P63/m): Curie-Weiss temperature 2.6 K."], "ground_state": {"method": "r²SCAN+rVV10", "program": "dft", "energy_above_hull_meV_per_atom": 0, "magnetic_order": "ferromagnetic", "kind_of_order_is_decided_in_this_method": false}, "notes_on_the_results": {"notes": ["They are fitted to E = −Σ J e·e over pairs of unit vectors, so a positive J favours parallel spins. There are 7 couplings, out to 7.7 Å, which take in those of longer bonds. Of the couplings, 5 are too small to tell from none, and taken as none. The fit misses the energies by 0.02 meV per spin, where those energies span 1.1 meV per spin. One of the orders lies 0.22 meV per spin below the calculated order.", "All of one atom's couplings add up to: Gd +0.24 meV.", "Cooled in UppASD, the model ends in a spiral or canted state, 0.28 meV per spin below this order. That gain is 70.3% of the cooled state's energy. In that state the Gd–Gd pairs at 3.87 Å that are parallel in this order have a mean cosine of −0.77, and the Gd–Gd pairs at 4.68 Å that are parallel in this order have a mean cosine of +0.34.", "In a classical Monte Carlo (UppASD) the cooled state orders at 0.88 K, against 3.1 K in mean field. Since that state isn't the collinear order that was calculated, neither of its temperatures is given as a value. In one direction its order has next to no stiffness, since its layers or chains are hardly coupled or since couplings cancel, and a lone layer or chain of such spins never quite orders. So the Monte Carlo's figure is only an estimate: the temperature at which the order spreads across the finite sample that was simulated, or across one of its layers. Whether and where the real crystal orders would depend on its anisotropy and on quantum fluctuations, which are left out.", "The remaining notes are on the crystal's structure and ground state.", "The magnetic order is undecided, since the lowest states are too close to rank with confidence."]}, "run_times": {"this_property": ["r²SCAN+rVV10 single point, 8 runs (spin-polarised): from 10 s (8 atoms, 48 k-points) to 25 s (16 atoms, 24 k-points) on 4 vCPUs (Intel Xeon), summing to 2.3 min.", "r²SCAN+rVV10 single point, 7 runs (32 atoms, 12 k-points, spin-polarised): 7 to 43 s each on 16 vCPUs, summing to 1.8 min.", "UppASD, classical Heisenberg Monte Carlo temperature scan with the model's ground state (2 spins and 6 couplings per cell, supercells of some thousands of spins): 62 s on 16 vCPUs (AMD EPYC).", "Together these used 55 vCPU-minutes."]}}